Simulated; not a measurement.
{"material": "amorphous B₃₀Al₂₉Ge₂₉Si₁₂ oxide", "family": "silicate glasses and oxynitrides", "design": {"base": "B", "second": "Si", "second_percent": 12, "third": "Al", "third_percent": 29, "fourth": "Ge", "fourth_percent": 29, "nitrogen": 0}, "nominal_atomic_percent": {"Al": 10.72, "B": 11.09, "Ge": 10.72, "O": 63.03, "Si": 4.44}, "method": "One cell of this glass, which learned potentials quenched from the melt and DFT then relaxed. One cell's values scatter about the glass's. Springs kept the hot anions from pairing. So fast a quench leaves more disorder than a real glass has, and the composition may really crystallise or unmix. VASP then calculated the cells in r²SCAN+rVV10 at one k-point, without spin. A cell counts as relaxed if no force is over 0.15 eV/Å. A learned potential proposes how the ions follow a strain or a field, and directions in which it slides are pinned. That can leave one cell's modulus a fifth too high. The moduli are Voigt's averages, an upper bound. Neighbours are counted within 1.32 times the cation's usual distance to its three nearest anions, and their means are over the cations. The mean bond length averages each kind of bond's median. The formation energy is from the elements' crystals and molecules, whose runs had their own cutoff and k-meshes, with no correction. The electrons' responses are plain r²SCAN's. The spectrum is of independent electrons on a finer mesh, with the empty bands raised by HSE06's shift. Tauc's line is fitted where α is 30,000 to 200,000 per cm, and no gap is given where it ends well below the cells' lowest transitions. The index is at 633 nm, from ε∞ in a finite field, with that spectrum's dispersion.", "check_against_measurements": {"summary": "Against measurements on dense films and bulk glasses of oxides and oxynitrides, this method's mean error, and its root-mean-square error in a change, were: density 1% low and 5% (45 cases); Young's modulus 18% low and 21% (29 cases); index 1% high and 3% (34 cases); dielectric constant κ 3% low and 37% (76 cases); Tauc gap 13% low and 23% (31 cases, and 1 with no value). Over amorphous materials of all sorts, they were 1% high and 2% for 50 bond lengths, and 1% high and 13% for 53 coordination numbers. No formation energy or thermal conductivity was compared.", "properties": {"density": {"bar": "met", "least_change_taken_as_resolved": "12%"}, "Young's modulus": {"bar": "missed, with an error in a change of 21% (23% among films), against a bar of 11% and 64% for predicting no change", "least_change_taken_as_resolved": "26%"}, "refractive index": {"bar": "missed, with an error in a change of 4.1% among films, against a bar of 3.5% and 19% for predicting no change", "least_change_taken_as_resolved": "7%"}, "dielectric constant κ": {"bar": "missed, with an error in a change of 37% (45% among films), against a bar of 15% and 90% for predicting no change", "least_change_taken_as_resolved": "57%"}, "Tauc gap": {"bar": "missed, with an error in a change of 23%, against a bar of 9% and 39% for predicting no change", "least_change_taken_as_resolved": "26%"}, "mean bond length": {"bar": "missed, with an error in a change of 2.7% among films, against a bar of 2% and 22% for predicting no change", "least_change_taken_as_resolved": "4%"}, "mean coordination number": {"bar": "missed, with an error in a change of 13% (15% among films), against a bar of 10% and 69% for predicting no change", "least_change_taken_as_resolved": "17%"}}}, "atoms_in_the_cell": {"Al": 11, "B": 11, "Ge": 11, "O": 65, "Si": 5}, "density_g_per_cm3": 2.761, "youngs_modulus_gpa": 49.789, "mean_coordination": 3.868, "mean_bond_length_angstrom": 1.653, "formation_energy_ev_per_atom": -2.49, "static_dielectric_constant": 5.318, "refractive_index": 1.557, "tauc_gap_ev": 5.44, "bulk_modulus_gpa": 31.617, "shear_modulus_gpa": 20.116, "electronic_dielectric_constant": 2.388, "hse06_gap_between_levels_at_gamma_ev": 4.277, "failures": [], "structure_from_the_learned_potential": {"cubic_cell_side_angstrom": 11.318, "positions_angstrom": {"Al": [[1.931, 3.208, 10.511], [4.446, 3.211, 9.525], [4.482, 8.279, 3.534], [8.954, 1.275, 9.311], [8.311, 8.59, 10.87], [2.303, 7.128, 7.383], [3.582, 10.527, 1.719], [7.759, 7.62, 2.851], [8.018, 4.075, 4.48], [7.391, 2.444, 11.282], [7.232, 10.173, 6.758]], "B": [[6.731, 1.436, 5.001], [3.494, 5.612, 0.202], [2.028, 0.861, 3.388], [1.367, 9.866, 0.007], [4.847, 5.871, 8.336], [4.566, 10.029, 5.687], [2.186, 3.32, 7.538], [10.493, 10.203, 10.241], [5.317, 4.088, 3.565], [7.274, 0.862, 2.537], [7.11, 6.867, 8.774]], "Ge": [[2.799, 3.391, 4.663], [4.383, 1.484, 6.857], [2.069, 7.712, 1.675], [2.232, 10.433, 7.412], [10.6, 3.489, 11.065], [6.729, 9.793, 1.61], [3.347, 0.327, 10.142], [5.664, 4.355, 0.84], [8.906, 1.398, 6.105], [0.053, 10.963, 5.008], [9.521, 8.496, 5.537]], "O": [[9.226, 1.81, 7.712], [5.397, 1.524, 5.509], [8.307, 6.129, 2.28], [4.877, 1.804, 8.437], [1.893, 2.064, 4.067], [7.463, 4.171, 0.827], [10.101, 7.132, 6.44], [7.72, 2.56, 5.419], [7.493, 0.334, 5.745], [7.135, 10.01, 10.983], [3.822, 6.719, 3.88], [0.557, 10.408, 10.433], [9.858, 11.255, 9.715], [0.921, 11.111, 6.528], [3.94, 9.571, 4.613], [6.094, 8.388, 2.825], [3.286, 1.944, 10.732], [8.0, 8.523, 1.318], [2.535, 6.538, 0.48], [5.1, 4.594, 8.733], [2.646, 3.228, 8.792], [4.465, 3.767, 4.595], [7.668, 10.852, 2.637], [8.776, 5.014, 5.663], [5.735, 9.629, 6.124], [5.243, 10.65, 1.43], [3.013, 0.604, 2.532], [3.727, 6.203, 7.658], [6.689, 1.458, 3.612], [1.897, 7.155, 5.693], [7.426, 1.515, 1.38], [3.385, 8.809, 2.172], [1.91, 4.834, 4.439], [3.773, 11.061, 6.517], [9.929, 9.054, 10.59], [1.033, 3.922, 7.218], [7.807, 6.41, 7.676], [2.663, 10.497, 0.109], [5.701, 3.105, 10.897], [2.388, 0.289, 8.7], [7.733, 7.354, 9.869], [0.373, 4.201, 9.78], [8.828, 9.575, 6.692], [4.838, 5.859, 0.484], [8.365, 8.049, 4.363], [5.746, 6.866, 8.694], [9.132, 2.661, 10.487], [7.267, 1.159, 9.98], [10.21, 0.972, 5.061], [1.046, 8.844, 0.834], [1.066, 6.343, 8.341], [4.91, 10.946, 10.028], [1.075, 11.22, 3.623], [4.873, 3.802, 2.284], [1.354, 6.997, 3.065], [10.842, 9.35, 4.748], [2.444, 8.835, 7.869], [6.495, 4.625, 3.847], [0.643, 2.537, 0.223], [2.963, 2.7, 6.478], [3.171, 4.414, 10.96], [8.965, 3.698, 3.056], [6.973, 10.543, 8.406], [10.017, 4.708, 0.813], [10.04, 5.032, 7.974]], "Si": [[6.507, 11.002, 9.833], [8.737, 4.69, 1.836], [0.286, 4.984, 8.288], [9.135, 5.905, 6.918], [2.283, 6.446, 4.339]]}}, "structure_relaxed_by_dft": {"cubic_cell_side_angstrom": 11.294, "positions_angstrom": {"Al": [[1.952, 3.19, 10.508], [4.447, 3.198, 9.514], [4.473, 8.253, 3.515], [8.925, 1.266, 9.282], [8.296, 8.554, 10.853], [2.28, 7.123, 7.374], [3.578, 10.507, 1.704], [7.751, 7.604, 2.845], [7.996, 4.08, 4.486], [7.384, 2.442, 11.25], [7.22, 10.158, 6.731]], "B": [[6.698, 1.449, 4.98], [3.507, 5.608, 0.205], [2.036, 0.855, 3.379], [1.367, 9.831, 11.273], [4.814, 5.851, 8.298], [4.548, 10.022, 5.664], [2.184, 3.331, 7.541], [10.475, 10.162, 10.183], [5.297, 4.098, 3.577], [7.262, 0.869, 2.529], [7.066, 6.851, 8.769]], "Ge": [[2.779, 3.39, 4.667], [4.366, 1.485, 6.845], [2.056, 7.698, 1.668], [2.214, 10.414, 7.39], [10.593, 3.453, 11.05], [6.727, 9.773, 1.6], [3.354, 0.32, 10.109], [5.664, 4.345, 0.856], [8.882, 1.39, 6.076], [0.046, 10.932, 4.976], [9.506, 8.478, 5.524]], "O": [[9.209, 1.799, 7.685], [5.362, 1.518, 5.481], [8.322, 6.119, 2.284], [4.89, 1.797, 8.422], [1.893, 2.046, 4.079], [7.464, 4.158, 0.843], [10.082, 7.127, 6.455], [7.691, 2.567, 5.416], [7.464, 0.334, 5.713], [7.132, 9.981, 10.964], [3.79, 6.703, 3.866], [0.572, 10.357, 10.351], [9.836, 11.233, 9.7], [0.878, 11.075, 6.524], [3.942, 9.561, 4.576], [6.084, 8.35, 2.803], [3.31, 1.932, 10.717], [8.023, 8.511, 1.327], [2.538, 6.526, 0.476], [5.085, 4.578, 8.704], [2.651, 3.218, 8.792], [4.445, 3.791, 4.614], [7.644, 10.829, 2.653], [8.766, 5.011, 5.667], [5.704, 9.625, 6.141], [5.238, 10.626, 1.418], [3.021, 0.611, 2.516], [3.686, 6.164, 7.619], [6.675, 1.488, 3.59], [1.863, 7.147, 5.687], [7.432, 1.5, 1.359], [3.381, 8.788, 2.156], [1.877, 4.822, 4.424], [3.735, 11.05, 6.476], [9.907, 9.003, 10.514], [1.036, 3.952, 7.228], [7.781, 6.408, 7.672], [2.661, 10.469, 0.096], [5.704, 3.105, 10.876], [2.389, 0.307, 8.667], [7.677, 7.312, 9.884], [0.383, 4.194, 9.781], [8.833, 9.596, 6.654], [4.856, 5.86, 0.487], [8.319, 8.018, 4.381], [5.702, 6.861, 8.656], [9.116, 2.644, 10.463], [7.244, 1.154, 9.957], [10.187, 0.974, 5.021], [1.033, 8.83, 0.826], [1.049, 6.372, 8.365], [4.904, 10.886, 9.978], [1.09, 11.176, 3.608], [4.848, 3.804, 2.294], [1.323, 6.979, 3.053], [10.819, 9.312, 4.699], [2.463, 8.821, 7.86], [6.482, 4.64, 3.846], [0.666, 2.498, 0.227], [2.943, 2.706, 6.475], [3.189, 4.4, 10.948], [8.962, 3.69, 3.08], [7.002, 10.513, 8.386], [10.018, 4.677, 0.823], [10.011, 5.032, 7.993]], "Si": [[6.503, 10.967, 9.805], [8.741, 4.673, 1.85], [0.283, 5.002, 8.307], [9.114, 5.9, 6.928], [2.249, 6.434, 4.331]]}}, "run_times": ["melt and quench on the learned potential PET-MAD-S 1.6 (with VASP's single points, to correct its pressure), 6 runs (100 to 103 atoms): 8,119 to 11,286 s each on 4 vCPUs (AMD EPYC).", "r²SCAN+rVV10 relaxation in VASP, 6 runs (100 to 103 atoms): 524 to 923 s each on 16 vCPUs (AMD EPYC, Intel Xeon).", "r²SCAN response to a field in VASP, 4 runs (100 to 103 atoms): 1,074 to 2,889 s each on 16 vCPUs (AMD EPYC, Intel Xeon).", "r²SCAN+rVV10 force constants in VASP, 4 runs (100 to 103 atoms): 1,024 to 1,352 s each on 16 vCPUs (AMD EPYC, Intel Xeon).", "r²SCAN+rVV10 elastic constants in VASP, 6 runs (100 to 103 atoms): 1,302 to 2,951 s each on 16 vCPUs (AMD EPYC).", "HSE06 levels in VASP, 4 runs (100 to 103 atoms): 152 to 258 s each on 16 vCPUs (AMD EPYC).", "r²SCAN optical spectrum in VASP, 4 runs (100 to 103 atoms): 487 to 946 s each on 16 vCPUs (AMD EPYC)."]}